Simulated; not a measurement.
{"title": "Diffusion of Cd through Mo₃Si, by Mo vacancies", "series": ["Cd in silicides, on a metal's site", "Guests in Mo₃Si, on the Mo site"], "method": "Plane-wave PAW DFT in our DFT code, in a neutral periodic cell of the ideal crystal, of fixed size, at 0 K, with no zero-point energy or spin–orbit coupling. The learned potentials PET-MAD-S 1.6 and PET-OMat-S 1.0 proposed starting structures, and give none of the values. r²SCAN relaxed them with quicker settings: a 2×2×2 k-mesh, a smearing of 0.2 eV, coarser grids, larger cores for a host's late metals, and plane waves that fade out around 390 eV. r²SCAN's energies are single points at those structures, on a 5×5×5 mesh (interpolated from a coarser one) with that cutoff at 450 eV and a search for lower electronic and magnetic states, and are extrapolated from a smearing of 0.1 eV to none. PBEsol, RPBE and optB86b-vdW gave single points on the coarse mesh, with spin only where r²SCAN has moments and with those structures stretched to each one's own lattice, and take r²SCAN's correction for the mesh.", "search": "As the barrier was high, each potential led a search of its own. In the one that is kept, the potential found 9 forms and tried 68 paths between them. Over both, r²SCAN made 33 relaxations, screened the saddles that could matter by single points, and made 31 climbing-image elastic bands, from bent starts. No saddle's vibrations were calculated. The search allows one vacancy, within 4.6 Å of the guest, and at most one host atom on a wrong site, so it leaves out clusters of vacancies. This is diffusion through the perfect lattice, while in a real film grain boundaries are often much faster.", "definitions": "The migration barrier is the highest saddle of the lowest path found on which the guest can travel without end, over the defect's lowest form. The pair has to travel as a whole, so the vacancy must also get round the guest, or leave it and come back. A binding energy is positive where the two attract. The activation energies are the highest saddle over the lone guest on its site, with and without the cost of making the vacancy, and hold at low temperature while few guests are paired. But where a vacancy costs less than the binding energy, most guests on these sites are paired in equilibrium, so the one with equilibrium vacancies counts from the pair, and equals the migration barrier. Clusters aren't allowed for. A guest that prefers another sort of site has to pay that difference too. A removed host atom goes to a reservoir at either of two limits. Each is where the host meets that pure element (body-centred cubic Mo; diamond-cubic Si) or, if that comes first, where the other element's vacancies cost nothing. Each method has its own limits, which are named as in r²SCAN. These are outer bounds, which ignore antisites, the host's other compounds and any that the guest would form. A relaxation volume is by how much the defect would swell a free crystal, and directions are on the conventional cell's three axes.", "known_errors": "Against measurements, the main method's activation energies with equilibrium vacancies, taken at a pure element's chemical potential or midway between the two and not at these records' narrower limits, were 51% off on average (2.25 eV, and at worst 101% too high, for Mo in MoSi₂) for 10 cases in TiC, ZrC, NbC, NiAl, MoSi₂, TiSi₂, CoSi₂ and TiN, and 9 were too high. That misses our mark for the values. The other functionals erred alike. The cell's size and the search's limits explain a part. The rest, which wasn't tested, is probably that real samples are off stoichiometry, and diffuse by clusters of defects or along boundaries. So diffusion in a real film may be many decades faster. The barrier wasn't checked apart from the other terms. In tests, a final mesh 1.6 times as dense moved 9 barriers by 0.01 eV on average (0.4% of their size, and 0.03 eV at most), and 21 vacancies' formation energies by 0.03 eV on average (1.4% of their size, and 0.13 eV at most). Cells of twice the size moved 14 barriers by 0.09 eV on average (3.0% of their size, and 0.39 eV at most), and 12 vacancies' formation energies by 0.07 eV on average (2.3% of their size, and 0.29 eV at most). VASP in our DFT code's place moved 7 barriers by 0.01 eV on average (0.3% of their size, and 0.02 eV at most), and 4 vacancies' formation energies by 0.01 eV on average (0.3% of their size, and 0.02 eV at most). The search can miss a lower path or form. Of 53 routes that a test searched again, twice as hard and with other potentials, 4 ended with a saddle or a resting form over 0.1 eV lower, and 2 with one that much higher, by up to 23% of the barrier. Binding energies are less sure in proportion. The denser mesh moved 7 of them by 0.03 eV on average (9% of their size, and 0.06 eV at most), and the larger cells moved 10 by 0.04 eV (10%, and 0.14 eV at most).", "doubts": ["Some of these results are doubtful; see the notes after them."], "host": {"name": "Mo₃Si", "structure": "Cr₃Si type (A15)", "space_group": "Pm-3n (223)", "r²SCAN lattice constants, Å": [4.884, 4.884, 4.884], "r²SCAN bulk modulus, GPa": 264, "supercell": "128 sites, at least 13.81 Å from their images", "formation energy, eV per atom": {"r²SCAN": -0.33, "PBEsol": -0.37, "RPBE": -0.31, "optB86b-vdW": -0.31}, "r²SCAN mean Bader charges, e": {"Mo": 0.21, "Si": -0.62}, "r²SCAN chemical potentials, in eV from the pure elements'": {"Mo-rich": {"Mo": 0.0, "Si": -1.32}, "Si-rich": {"Mo": -0.44, "Si": 0.0}}}, "values": {"migration barrier, eV": {"r²SCAN": 3.53, "PBEsol": 3.49, "RPBE": 3.26, "optB86b-vdW": 3.33}, "vacancy's formation energy, eV": {"against pure Mo": {"r²SCAN": 2.22, "PBEsol": 2.33, "RPBE": 2.03, "optB86b-vdW": 2.16}, "Mo-rich": {"r²SCAN": 2.22, "PBEsol": 2.33, "RPBE": 2.03, "optB86b-vdW": 2.16}, "Si-rich": {"r²SCAN": 1.78, "PBEsol": 1.83, "RPBE": 1.62, "optB86b-vdW": 1.75}}, "activation energy with equilibrium vacancies, eV": {"Mo-rich": {"r²SCAN": 4.12, "PBEsol": 4.16, "RPBE": 3.66, "optB86b-vdW": 3.85}, "Si-rich": {"r²SCAN": 3.67, "PBEsol": 3.67, "RPBE": 3.26, "optB86b-vdW": 3.44}}, "binding energy of the lowest pair, eV": {"r²SCAN": 1.64, "PBEsol": 1.65, "RPBE": 1.63, "optB86b-vdW": 1.64}, "activation energy at a fixed concentration of vacancies, eV": {"r²SCAN": 1.9, "PBEsol": 1.83, "RPBE": 1.64, "optB86b-vdW": 1.69}, "r²SCAN binding energy of a pair 4.57 Å apart, partly with the quicker settings, eV": 0.16, "the path's highest hop that moves the guest": {"in which": "an atom of Si moves 2.63 Å and the guest moves 2.57 Å", "its top over the lowest pair, eV": {"r²SCAN": 3.26, "PBEsol": 3.1, "RPBE": 2.97, "optB86b-vdW": 2.98}}, "directions": "That barrier is for travel in all three dimensions.", "agreement": "r²SCAN, PBEsol, RPBE and optB86b-vdW put the migration barrier from 3.26 to 3.53 eV, a spread of 8% of r²SCAN's value."}, "rates": {"about": "Each is log₁₀ of a rate in s⁻¹, as ν exp(−E/kT) with that functional's energy. ν is 4.5 THz, the frequency in a sine-shaped well of the limiting hop's r²SCAN height, length and mass. That leaves out the entropy and the number of equivalent hops, which can add two or more decades, and an error of 0.1 eV is 0.75 decades at 400 °C.", "one pair's passages over the highest saddle": {"100 °C": {"r²SCAN": -35.1, "PBEsol": -34.5, "RPBE": -31.4, "optB86b-vdW": -32.3}, "400 °C": {"r²SCAN": -13.8, "PBEsol": -13.5, "RPBE": -11.8, "optB86b-vdW": -12.3}, "800 °C": {"r²SCAN": -3.9, "PBEsol": -3.7, "RPBE": -2.7, "optB86b-vdW": -3.0}}}, "the lowest form, in r²SCAN": {"form": "The guest is on a site of Mo, 0.59 Å from its centre. Empty site: Mo (1.8 Å from the guest).", "guest's nearest atoms' distances, Å": {"Si": [2.64, 2.64, 3.03, 3.03], "Mo": [2.87, 2.87, 2.87, 2.87, 2.93, 3.26, 3.26, 3.26, 3.26]}, "guest's Bader charge, e": 0.15, "guest's Bader volume, Å³": 16.9, "guest's moment, μB": 0.0, "relaxation volume, Å³": -1.7, "atoms around the guest (x y z from it, Å)": "Si -0.68 0.00 2.55; Si -0.68 0.00 -2.55; Mo -0.64 -2.52 1.22; Mo -0.64 -2.52 -1.22; Mo -0.64 2.52 1.22; Mo -0.64 2.52 -1.22; Mo 2.93 0.00 0.00; Si 1.80 -2.44 0.00; Si 1.80 2.44 0.00; Mo 1.80 -1.22 2.43; Mo 1.80 1.22 2.43; Mo 1.80 -1.22 -2.43; Mo 1.80 1.22 -2.43"}, "the highest saddle, in r²SCAN": {"on a hop in which": "an atom of Mo moves 2.95 Å", "that atom's nearest atoms' distances, Å": {"Si": [2.41, 2.52], "Mo": [2.41, 2.49, 2.56, 3.02], "Cd": [2.82]}, "guest's nearest atoms' distances, Å": {"Si": [2.67, 2.77, 2.95, 2.97], "Mo": [2.81, 2.82, 2.89, 2.9, 2.91, 2.97, 3.14, 3.15, 3.22, 3.24]}, "guest's Bader charge, e": 0.07, "guest's Bader volume, Å³": 16.2, "guest's moment, μB": 0.0, "relaxation volume, Å³": 2.6, "atoms around the guest (x y z from it, Å)": "Si 0.84 2.54 0.01; Si 0.68 -2.69 0.08; Mo -2.81 -0.04 0.01; Mo 2.45 -1.13 -0.80; Mo 0.81 -1.25 2.48; Mo 0.80 1.20 -2.52; Mo 0.80 1.21 2.52; Si -1.64 -0.03 2.45; Mo 0.65 -1.23 -2.62; Si -1.69 -0.01 -2.45; Mo -1.63 2.40 -1.21; Mo -1.63 2.40 1.24; Mo -1.68 -2.45 1.23; Mo -1.69 -2.46 -1.24"}, "path": {"about": "Energies here are r²SCAN's with the quicker settings, over form A, which is the lowest with the final ones. These hops can be repeated without end, and each round advances the guest by 2.44 Å along [0 0 1] on average.", "forms": {"A": {"energy, eV": 0.0, "form": "The guest is on a site of Mo, 0.59 Å from its centre. Empty site: Mo (1.8 Å from the guest)."}, "B": {"energy, eV": 1.52, "form": "The guest is on a site of Mo, 0.02 Å from its centre. Empty site: Mo (4.6 Å from the guest)."}, "C": {"energy, eV": 1.94, "form": "The guest is on a site of Si, 0.13 Å from its centre. Empty or shared site: Mo (2.6 Å from the guest). An atom of Si (2.8 Å from the guest) stands on a site of Mo."}, "D": {"energy, eV": 1.64, "form": "The guest is on a site of Si, 0.2 Å from its centre. Empty or shared site: Mo (2.6 Å from the guest). An atom of Si (2.8 Å from the guest) stands on a site of Mo."}, "E": {"energy, eV": 1.27, "form": "The guest is on a site of Mo, 0.13 Å from its centre. Empty site: Mo (2.9 Å from the guest)."}}, "hops": [{"from": "A", "to": "B", "in which": "an atom of Mo moves 2.95 Å", "top, eV": 3.48}, {"from": "B", "to": "C", "in which": "an atom of Si moves 2.63 Å and the guest moves 2.57 Å", "top, eV": 3.25}, {"from": "C", "to": "D", "in which": "an atom of Mo moves 2.18 Å", "top, eV": 3.46}, {"from": "D", "to": "E", "in which": "an atom of Si moves 2.96 Å and the guest moves 2.48 Å", "top, eV": 3.24}, {"from": "E", "to": "E", "in which": "the guest moves 2.74 Å", "top, eV": 2.03}, {"from": "E", "to": "D", "in which": "an atom of Si moves 2.96 Å and the guest moves 2.48 Å", "top, eV": 3.24}, {"from": "D", "to": "C", "in which": "an atom of Mo moves 2.18 Å", "top, eV": 3.46}, {"from": "C", "to": "B", "in which": "an atom of Si moves 2.63 Å and the guest moves 2.57 Å", "top, eV": 3.25}, {"from": "B", "to": "A", "in which": "an atom of Mo moves 2.95 Å", "top, eV": 3.48}]}, "notes_on_the_results": {"doubts": ["A host atom's hop limits the path, and atoms can take wrong sites well under its top. Cycles with two host atoms on wrong sites weren't tried, so the barrier is an upper bound."]}, "run_times": ["r²SCAN relaxation of the perfect supercell, in our DFT code (128 atoms): 153 s on 16 vCPUs (Intel Xeon).", "r²SCAN single points at the full cutoff, on the fine mesh with a search for lower electronic states, and on the coarse mesh, in our DFT code, 8 runs (127 to 128 atoms): 41 to 49 s each on one H100.", "single points in PBEsol, RPBE, optB86b-vdW, in our DFT code, 4 runs (127 to 128 atoms): 11 to 35 s each on one H100.", "relaxations of a reference crystal or molecule in each functional, in our DFT code, 8 runs (1 to 8 atoms): 5 to 22 s each on 8 vCPUs (AMD EPYC, Intel Xeon 6975P-C, Intel Xeon Platinum 8488C).", "a search for forms and paths with the learned potential PET-MAD-S 1.6, which only proposes structures (127 atoms): 1,049 s on 8 vCPUs (AMD EPYC).", "a stretch of the search for the lowest path, which is many r²SCAN relaxations and elastic bands, in our DFT code, 2 runs (127 atoms): 116 to 833 s each on one H100.", "a search for forms and paths with the learned potential PET-OMat-S 1.0, which only proposes structures (127 atoms): 649 s on 8 vCPUs (AMD EPYC).", "a search for single sites' forms with the learned potential PET-MAD-S 1.6, which only proposes structures, 2 runs (127 to 128 atoms): 139 to 691 s each on 4 vCPUs (AMD EPYC).", "r²SCAN relaxations of one site, in our DFT code, 2 runs (127 to 128 atoms): 131 to 238 s each on 8 vCPUs (AMD EPYC, AMD EPYC 9755)."]}